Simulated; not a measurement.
{"formula": "BeGeP2", "space_group": "I-42d", "property": "point defect", "of": {"defect": "Sb on Ge's site"}, "method": {"name": "r²SCAN supercell at one k-point, searched from several starting structures in PBEsol, corrected for its size, and set against HSE06's band edges", "program": "VASP 6.6.1, with our DFT code for the band edges and the permittivity, and pydefect 0.10.1 for the correction", "known_error": "Twenty donors' levels were 0.15 eV from measured ones on average, but the seven deeper than 0.1 eV were 0.4 off and the worst 1.4; formation energies were 0.5 eV off for Schottky and Frenkel pairs, nearly all in halides, and a like calculation of neutral oxygen vacancies was 0.8 eV off."}, "notes": ["Charges from +1 to −1 were calculated, in a supercell of 48 atoms whose images lie 9.7 Å apart. There, at one mean-value k-point, away from Γ, VASP relaxed seven defect structures with PBEsol, and then, with r²SCAN, the best at each charge that the defect held. A relaxation stops, often at its first step in the second functional, once it is predicted to gain under 4 meV more in the first or 8 meV in the second, and that gain is counted. One that runs out of steps may have up to 50 meV left. The size correction (after Kumagai and Oba) uses a static permittivity of 10.6 to 10.9 by axis.", "The remaining notes are on the crystal's structure and ground state.", "The gap in r²SCAN is typically 20 to 30% too narrow, by our tests."], "caution": "Some of these results are doubtful; see the notes after them.", "values": {"host_band_gap_eV": 1.62, "stable_charges": [1, 0], "further_charges_may_be_stable": true, "transition_levels": [{"charges": "+1/0", "above_valence_band_eV": 1.39, "below_conduction_band_eV": 0.23, "kind": "probably a shallow donor"}], "formation_energy_with_fermi_level_at_valence_band_top_eV": {"+1": 0.43, "0": 1.82}, "formation_energy_with_fermi_level_in_mid_gap_eV": 1.24, "growth_for_these_energies": {"favours_the_defect": "most", "chemical_potentials_from_elements_at_0_K_eV": {"Sb": 0.0, "Ge": -0.16}, "in_equilibrium_with": ["elemental Sb", "solid BeP₂ from the Materials Project"]}, "unpaired_electrons": {"+1": 0, "0": 1}}, "structure": {"cell": {"a": 5.185, "c": 10.399}, "sites": [["Be", "4a", 0, 0, 0], ["Ge", "4b", 0, 0, 0.5], ["P", "8d", 0.2245, 0.25, 0.125]], "relaxed_in": "r²SCAN", "starting_structure": "a calculated one from the Materials Project"}, "ground_state": {"method": "r²SCAN", "program": "our DFT code", "energy_above_hull_meV_per_atom": 0, "magnetic_order": "none"}, "notes_on_the_results": {"notes": ["Aligned by the mean electrostatic potential, HSE06's valence-band top lies 0.29 eV below r²SCAN's, and its conduction-band bottom 0.17 eV above r²SCAN's, whose gap is 1.16 eV with the supercell's settings. Unless it is said below, a deep level stays put while those edges move, so its depth changes by that edge's shift.", "At a charge of 0 the electron has a wide orbital made of the band's own states, so that electron's energy is counted from the conduction-band bottom, and moves with it from r²SCAN to HSE06.", "At a charge of +1, it has 4 P at 2.47 Å, where Ge had 4 P at 2.33 Å. At a charge of 0, with one unpaired electron and 42% of the atoms' spin on one Sb and four P, it has 4 P at 2.49 Å, where Ge had 4 P at 2.33 Å.", "The following capture's numbers are only for information, and aren't settled, since a carrier has a wide orbital, which so small a cell confines. At a charge of 0 the defect can capture a hole from the valence-band top, which frees 1.39 eV. The atoms then move, by 0.6 amu^½ Å in mass-weighted distance, and give 0.07 eV to phonons, so the emission peaks at 1.32 eV. They relax too little within the cell for the phonons' energy to be told from noise, but by a classical estimate the band is 0.14 eV wide at half its height at 300 K. As it came, that energy is 41 meV, for a Huang–Rhys factor of 1.7, which is only for information. The two states' parabolas cross 6.3 eV up, which is the classical barrier to capture without light. Any error in HSE06's gap passes into these energies.", "At a charge of −1 the extra electrons spread widely from each of the search's usual starting structures that settled in PBEsol, whose conduction band lies too low. So three distorted starting structures were relaxed again at a k-point where that band lies 0.48 eV higher. None gave a settled structure with those electrons localised in the gap. A DX centre isn't ruled out.", "With the Fermi level at the valence-band top, the formation energy is 3.48 eV at a charge of −1. By these runs that charge is never stable, and in a larger cell the defect may not keep it.", "The level (+1/0) is probably shallow, since nearly all of its depth is the correction for the cell's size. Only the nearest neighbours are listed, so longer bonds may be left out."]}, "run_times": {"this_property": ["Our DFT code, r²SCAN single point (8 atoms, 75 k-points): 6 s on 4 vCPUs (AMD EPYC).", "Our DFT code, HSE06 single point with band energies (8 atoms, 147 k-points, bands at 1 k-point): 7.2 min on 16 vCPUs (AMD EPYC).", "Our DFT code, r²SCAN single point with band energies (8 atoms, 147 k-points, bands at 4 k-points): 7 s on 4 vCPUs (AMD EPYC).", "Our DFT code, r²SCAN DFPT Γ-point phonons, permittivity and Born charges with their ground state (8 atoms, 147 k-points, further k-points of its own for the field's response): 70 s on 4 vCPUs (Intel Xeon Platinum 8488C).", "pydefect, finite-size charge corrections, 9 runs: 2 to 3 s each on 4 vCPUs (AMD EPYC), summing to 22 s.", "Its runs, timed or not, include those on the perfect crystal, and any on an element, but not those behind its hull of competing phases."]}}